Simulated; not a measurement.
{"step": "CH3CH* → CH2CH* + H*", "face": "Al₃Ta(110)", "about": "Part of a network of reactions for the thermal atomic layer deposition of Al3Ta on itself. The slab was cut from the crystal at rev-vdW-DF2's lattice (a = 3.846, c = 8.550 Å), and is 8.1 Å thick, with its lowest 57% of atoms held and Al outermost. In rev-vdW-DF2 it had the lowest surface energy of 23 endings of 9 low-index faces that aren't polar, each in its smallest cell, at chemical potentials midway between those of the film's equilibria with its two neighbouring solids. In rev-vdW-DF2's tests of this slab with Cl, CO and an adatom, a finer k-mesh than the energies' moved an energy of adsorption by up to 0.01 eV (0.7%), a wider cell (where the site was the same) by 0.01 eV (0.6%), and more held layers by 0.04 eV (2.3%), where the percentages are of those energies' mean size.", "method": "Plane-wave PAW DFT in our DFT code. rev-vdW-DF2 made the structures and vibrations, from starts that learned potentials proposed, and r²SCAN+rVV10, optB88-vdW and RPBE are single points on those structures. optB88-vdW is close kin to rev-vdW-DF2, so their agreement shows little, and RPBE has no dispersion, so it binds large fragments too weakly. A star marks what is adsorbed. Each fragment is alone in its cell on a clean face, where a film that grows is crowded and rough. Energies are electronic, with no zero-point energy unless they say so. The slab is Al66Ta18, with its lowest 48 atoms held, in a cell of 1.40 nm² by 25 Å, with a dipole correction. Its k-mesh is 2×2 shifted for structures and 3×3 for energies, which are extrapolated from a Gaussian smearing of 0.2 eV. Each energy had a search for lower electronic states. rev-vdW-DF2's also tested for a magnet, and the other methods have spin only where it found one. Wavenumbers are with the slab held still, so by the reduced mass the stretch of a bond to one of its atoms is too low, by up to about half where that atom is much the lighter. Reactants and products are each at their lowest found, and apart, from runs that aren't among those timed here. Atoms count as bonded within 1.22 times the sum of their covalent radii plus 0.1 Å, and hollows of different stacking aren't told apart.", "search": "The learned potential PET-MAD began 18 scans and 40 guesses with the bonds half made, and refined the lowest, which it also tried at 24 other places. Another learned potential climbed from 32 copies of the lowest tops. DFT tried 3 of the lowest paths, and a lower one may exist. Moves between sites and conformers are taken to be faster than the step. One calculator jumped between all these structures, which is the likely cause of any warning on its trajectory's energy.", "known_errors": ["Against 15 barriers of small molecules on Ru, Rh, Ir and NiAl, derived from measurements (three are those of functionals that match molecular beams, one of them RPBE), the mean absolute error was 0.41 eV (46% of the mean size) in rev-vdW-DF2, 0.50 (55%) in r²SCAN+rVV10, 0.35 (39%) in optB88-vdW and 0.16 (18%) in RPBE. On average rev-vdW-DF2 put the 7 from the gas 0.56 eV (77%) too low, the 5 splittings on the surface 0.29 eV (31%) too low and the 3 recombinations 0.28 eV (22%) too high. In rev-vdW-DF2, 29 differences between them of over 0.2 eV (0.87 on average) were 58% off, and 86% had the right sign. So rev-vdW-DF2 missed our pass mark (0.2 eV and 25%, with differences under 50% off and 85% right in sign). RPBE met it. Trends between faces are barely tested. No measured case had a halogen, a precursor or a large ligand, or was on Mo or a silicide.", "A random 162 steps were searched again on PET-MAD alone, about three times as hard and from another seed. In rev-vdW-DF2 its top was over 0.1 eV lower (about 14% of a typical barrier) in 24, and that much higher in 11. Only 10 of the lower ones were converged saddles that lead to the products, and those were at most 0.5 eV lower.", "As a test of the program alone, VASP made r²SCAN+rVV10 single points on the same structures for 1099 steps of smaller fragments without spin. Its barriers differed from our DFT code's by a mean 0.004 eV (0.6% of their mean size), and by at most 0.03."], "outcome": "The top is a saddle that was converged on DFT's forces, with a negative curvature along its mode. DFT relaxations from its two sides gave the structures before and after it. Those could stop at 0.05 eV/Å, so either may be a shelf and no true minimum.", "top_above_the_reactants_eV": {"rev-vdW-DF2": 1.24, "r²SCAN+rVV10": 1.23, "optB88-vdW": 1.28, "RPBE": 1.29, "range": "0.06 eV, 5% of their mean size (0.05 eV without RPBE)"}, "reaction_energy_eV": {"rev-vdW-DF2": 0.74, "r²SCAN+rVV10": 0.72, "optB88-vdW": 0.74, "RPBE": 0.76, "range": "0.04 eV, 5% of their mean size (0.02 eV without RPBE)", "signs": "agree"}, "rates": {"about": "By transition-state theory, at kT/h over the highest in free energy of the top and the two sides, with no tunnelling, diffusion or count of equivalent paths. Where two fragments meet, a constant is per site, and is to be multiplied by both coverages. The adsorbate's atoms vibrate harmonically on a rigid slab, with imaginary modes and those under 50 cm⁻¹ raised to that, which understates the entropy of what is loosely bound.", "°C": [200, 300, 400], "forward": {"rev-vdW-DF2_zero_point_change_to_the_top_eV": -0.14, "rev-vdW-DF2_prefactor_over_the_top_at_300_°C_per_s": "2.9e+12", "log10_rate_constant_per_s": {"rev-vdW-DF2": [0.8, 2.9, 4.3], "r²SCAN+rVV10": [0.9, 2.9, 4.4], "optB88-vdW": [0.3, 2.5, 4.0], "RPBE": [0.2, 2.4, 3.9], "range": [0.7, 0.5, 0.5], "range_without_RPBE": [0.6, 0.4, 0.4]}}, "backward": {"rev-vdW-DF2_zero_point_change_to_the_top_eV": -0.01, "rev-vdW-DF2_prefactor_over_the_top_at_300_°C_per_s": "3.8e+12", "log10_rate_constant_per_s": {"rev-vdW-DF2": [7.3, 8.3, 8.9], "r²SCAN+rVV10": [7.2, 8.2, 8.9], "optB88-vdW": [6.8, 7.9, 8.6], "RPBE": [7.0, 8.0, 8.7], "range": [0.5, 0.4, 0.3], "range_without_RPBE": [0.5, 0.4, 0.3]}}}, "in_rev-vdW-DF2": {"apart": {"CH3CH*": "C to 2 Al", "CH2CH*": "C to 2 Al; C to 1 Al", "H*": "H to 2 Al"}, "along_the_path": {"before": {"eV_against_the_top_on_the_structures_mesh": -1.14, "parting_C3–H6_Å": 1.1, "bonded": "C to 2 Al"}, "top": {"eV_against_the_top_on_the_structures_mesh": 0.0, "parting_C3–H6_Å": 1.64, "bonded": "C to 2 Al; C to 1 Al; H to 1 Al"}, "after": {"eV_against_the_top_on_the_structures_mesh": -0.45, "parting_C3–H6_Å": 2.63, "bonded": "C to 2 Al; C to 1 Al; H to 2 Al"}}, "at_the_top": {"bonds_to_the_slab_Å": {"C1–Al(s)": [2.01, 2.12], "C3–Al(s)": [2.29], "H6–Al(s)": [1.81]}, "own_bonds_Å": {"C1–H2": 1.1, "C1–C3": 1.43, "C3–H4": 1.1, "C3–H5": 1.1}, "bader_charge_e": -1.61, "bader_charges_e": {"C1": -1.06, "H2": 0.01, "C3": -0.16, "H4": 0.05, "H5": 0.04, "H6": -0.48}, "work_function_eV": {"clean": 4.01, "with_it": 3.98}, "largest_move_of_a_slab_atom_Å": 0.2, "wavenumbers_cm-1": "1050i 111 208 281 385 452 514 782 911 1013 1060 1178 1226 1295 1406 2969 2980 3066", "structure_Å": "C1 0.00 0.00 1.61; H2 0.03 -1.05 1.94; C3 0.95 0.84 2.26; H4 1.44 0.48 3.17; H5 0.83 1.93 2.20; H6 2.40 0.87 1.49; Al(s) 1.38 0.45 0.06; Al(s) -1.37 0.45 0.20"}}, "run_times": ["a search for a fragment's poses with the learned potential PET-MAD (90 atoms): 315 s on 16 vCPUs (Intel Xeon).", "a search for a step's saddles with the learned potential PET-MAD (90 atoms): 1,324 s on 16 vCPUs (Intel Xeon).", "rev-vdW-DF2 search for a saddle and its ends in our DFT code, with the learned potential PET-MAD choosing the steps (90 atoms): 1,074 s on 16 vCPUs (Intel Xeon).", "rev-vdW-DF2 relaxation of a slab in our DFT code (84 atoms): 35 s on 16 vCPUs (AMD EPYC).", "rev-vdW-DF2 single point on a slab in our DFT code, with a search for lower electronic states, 3 runs (84 to 90 atoms): 18 to 240 s each on 16 vCPUs (AMD EPYC).", "r²SCAN+rVV10 single point on a slab in our DFT code, with a search for lower electronic states, 2 runs (84 to 90 atoms): 126 to 320 s each on 16 vCPUs (AMD EPYC, Intel Xeon).", "optB88-vdW single point on a slab in our DFT code, with a search for lower electronic states, 2 runs (84 to 90 atoms): 29 to 67 s each on 16 vCPUs (AMD EPYC, Intel Xeon).", "RPBE single point on a slab in our DFT code, with a search for lower electronic states, 2 runs (84 to 90 atoms): 28 to 61 s each on 16 vCPUs (AMD EPYC, Intel Xeon).", "searches for saddles and their ends with a learned potential, and not DFT (90 atoms): 34 s on one shared H100.", "rev-vdW-DF2 force constants of an adsorbate by finite differences in our DFT code (90 atoms): 817 s on 16 vCPUs (AMD EPYC)."]}